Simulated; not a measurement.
{"formula": "SbSiTe3", "space_group": "R-3", "property": "point defect", "of": {"defect": "Sb vacancy"}, "method": {"name": "HSE06 supercell at one k-point, with the atoms held where r²SCAN+rVV10 left them after a search in PBEsol, and corrected for its size", "program": "VASP 6.6.1, with our DFT code for the band gap and the permittivities, and pydefect 0.10.1 for the correction", "known_error": "This sort of defect wasn't checked systematically, but donors' levels deeper than 0.1 eV were 0.3 eV from measured ones on average, and anion vacancies' 0.5 eV."}, "notes": ["Charges from +3 to −3 were calculated, in a supercell of 50 atoms whose images lie 11.0 Å apart. There, at one mean-value k-point, away from Γ, VASP relaxed 18 defect structures with PBEsol, and then, with r²SCAN+rVV10, the best at each charge that the defect held. A relaxation stops, often at its first step in the second functional, once it is predicted to gain under 4 meV more in the first or 8 meV in the second, and that gain is counted. One that runs out of steps may have up to 50 meV left. The size correction (after Kumagai and Oba) uses a static permittivity of 11 to 45 by axis.", "A shallow level's depth isn't the hybrid's own, since the model takes its mass and permittivity from the study in r²SCAN.", "The remaining notes are on the crystal's structure and ground state.", "Without spin–orbit coupling, a narrow gap in r²SCAN+rVV10 of a compound of Sb, Te, Hg or Tl can be too wide as well as too narrow.", "With spin–orbit coupling a gap in r²SCAN+rVV10 is usually too narrow, so it needn't be nearer the real one than the gap without."], "caution": "Some of these results are doubtful; see the notes after them.", "structure": {"cell": {"a": 7.204, "c": 21.642}, "sites": [["Sb", "6c", 0, 0, 0.1666], ["Si", "6c", 0, 0, 0.4468], ["Te", "18f", -0.0001, 0.3321, 0.5904]], "relaxed_in": "r²SCAN+rVV10", "starting_structure": "a calculated one from the Open Quantum Materials Database"}, "values": {"host_band_gap_eV": 0.92, "stable_charges": [0, -1, -2, -3], "transition_levels": [{"charges": "0/-1", "above_valence_band_eV": 0.01, "below_conduction_band_eV": 0.91, "kind": "shallow acceptor"}, {"charges": "-1/-2", "above_valence_band_eV": 0.05, "below_conduction_band_eV": 0.87, "kind": "shallow acceptor"}, {"charges": "-2/-3", "above_valence_band_eV": 0.11, "below_conduction_band_eV": 0.81, "kind": "shallow acceptor"}]}, "ground_state": {"method": "r²SCAN+rVV10", "program": "our DFT code", "energy_above_hull_meV_per_atom": 0, "magnetic_order": "none"}, "notes_on_the_results": {"notes": ["From another starting structure this defect rearranged the whole cell, so a lower form exists, its energies are upper limits, and its levels may be wrong.", "VASP then ran HSE06 on two of the defect's structures and on the perfect cell, with the atoms held. Those are the states that were stable in r²SCAN or might become so, and the hybrid hasn't tested any other charge. The valence-band top is the perfect cell's highest level, moved by r²SCAN's step from its k-point to the true top, and the gap of 0.9 eV is HSE06's by our DFT code. These values leave out spin–orbit coupling, which narrows the ground state's gap by 0.22 eV.", "As the Fermi level rises through the gap, the defect's charge goes from 0 to −1, then −2, then −3. (0/−1) is shallow: no deeper state of its hole was found, and a hydrogen-like model with a calculated band mass of 0.74 free-electron masses binds it by roughly 0.013 eV. (−1/−2) is shallow: no deeper state of its hole was found, and a hydrogen-like model with a calculated band mass of 0.74 free-electron masses binds it by roughly 0.05 eV. (−2/−3) is shallow: no deeper state of its hole was found, and a hydrogen-like model with a calculated band mass of 0.74 free-electron masses binds it by roughly 0.11 eV. No positive state was found to be stable in the gap.", "Counting from the valence-band top, the study from r²SCAN+rVV10's energies, in the same gap, has (0/−1) shallow, about 0.013 eV from the valence-band top by a hydrogen-like model; (−1/−2) shallow, about 0.05 eV from the valence-band top by a hydrogen-like model; (−2/−3) shallow, about 0.11 eV from the valence-band top by a hydrogen-like model.", "At a charge of −3, its 6 nearest Te (at first 3.10 Å away) move about 0.05 Å inwards.", "In HSE06 some of the charge is in a band at a charge of −2, so that state is left out.", "These further numbers aren't settled. A state at a charge of −2 isn't counted, since some of the charge is in a band. If it is counted, then by HSE06's own states, at −2 and −3, (−2/−3) lies 0.09 eV inside the valence band. The energy of so spread a hole depends on the cell. At its one k-point, the perfect crystal's highest filled level lies 0.31 eV below the valence-band top, and the hole gains up to 0.08 eV by exchange with itself.", "The remark that a lower form exists rests on a run at a charge of −5, beyond the charges that were calculated here. So a further charge may be stable, but that doesn't show a lower form at any of these."]}, "run_times": {"this_property": ["Our DFT code, r²SCAN single point, 2 runs (10 atoms): 11 s (32 k-points) and 14 s (5×5×5 k-mesh) on 4 vCPUs (Intel Xeon).", "Our DFT code, r²SCAN single point with band energies, 5 runs (10 atoms): from 12 s (4×4×4 k-mesh, bands at 4 k-points) to 41 s (81 k-points, bands at 90 k-points) on 4 vCPUs (Intel Xeon), summing to 1.7 min.", "Our DFT code, HSE06 single point with band energies (10 atoms, 4×4×4 k-mesh, bands at 2 k-points): 79 s on 16 vCPUs (AMD EPYC).", "Our DFT code, r²SCAN DFPT Γ-point phonons, permittivity and Born charges with their ground state (10 atoms, 5×5×5 k-mesh, further k-points of its own for the field's response): 8.8 min on 4 vCPUs (Intel Xeon 6975P-C).", "pydefect, finite-size charge corrections, 20 runs: 2 to 4 s each on 4 vCPUs (AMD EPYC), summing to 54 s.", "Its runs, timed or not, include those on the perfect crystal, and the semilocal search for the defect's structures."]}}